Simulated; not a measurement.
{"formula": "SrCaY2Te4", "space_group": "P2/m", "property": "plasma frequency and Fermi velocity", "method": {"name": "r²SCAN+rVV10", "program": "The DFT code and BoltzTraP2 26.3.1", "known_error": "In our tests on 28 metals, its plasma frequencies missed the measured ones by 13% in the median and were mostly too high, most of all in the magnets Fe and FeSn, at 1.7 and 2.6 times the measured."}, "notes": ["BoltzTraP2 interpolated the bands from 4666 irreducible k-points. The sums over the Fermi surface are at 300 K, without spin–orbit coupling. The plasma frequency is Drude's, unscreened. All electrons are taken to have one mean free path λ, which isn't calculated. Correlations that make electrons heavier are left out."], "values": {"plasma_frequency_eV": 3.86, "rms_fermi_velocity_1e5_m_per_s": 6.52, "resistivity_times_mean_free_path_1e-16_ohm_m2": 22.4, "lowest_plasma_frequency_eV": 3.16, "highest_plasma_frequency_eV": 4.22, "resistivity_times_mean_free_path_along_best_axis_1e-16_ohm_m2": 19.1, "resistivity_times_mean_free_path_along_worst_axis_1e-16_ohm_m2": 32.2}, "structure": {"cell": {"a": 7.656, "b": 4.419, "c": 7.806, "beta": 109.03}, "sites": [["Sr", "1a", 0, 0, 0], ["Ca", "1e", 0.5, 0.5, 0], ["Y", "1f", 0, 0.5, 0.5], ["Y", "1g", 0.5, 0, 0.5], ["Te", "2m", 0.2523, 0, 0.7411], ["Te", "2n", 0.2595, 0.5, 0.2629]], "relaxed_in": "r²SCAN+rVV10", "starting_structure": "a calculated one from the Alexandria database"}, "ground_state": {"method": "r²SCAN+rVV10", "program": "dft", "energy_above_hull_meV_per_atom": 38, "magnetic_order": "none"}, "notes_on_the_results": {"notes": ["The plasma frequency is 4.22 eV along a, 4.11 along b and 3.16 normal to the ab plane, with a root mean square of 3.86. On their own k-mesh, these sums have 0.42 states per eV and atom at the Fermi level.", "The resistivity times λ is 19.1 × 10⁻¹⁶ Ω m² along a, 19.9 along b and 32.2 normal to the ab plane, with a harmonic mean of 22.4."]}, "run_times": {"this_property": ["r²SCAN+rVV10 single point with band energies, 10 runs (8 atoms, 200 k-points): from 14 s (bands at 91 k-points) to 67 s (bands at 2,333 k-points) on 16 vCPUs (AMD EPYC), summing to 4.8 min.", "BoltzTraP2, band interpolation and Boltzmann transport, 4 runs (8 atoms, 4 bands): from 4 s (91 irreducible k-points) to 17 s (1,743 irreducible k-points) on 4 vCPUs (AMD EPYC), summing to 30 s.", "BoltzTraP2, band interpolation and Boltzmann transport (8 atoms, 4 bands, 4,666 irreducible k-points): 63 s on 32 vCPUs (AMD EPYC).", "Together these used 1.9 vCPU-hours."]}}